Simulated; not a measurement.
{"conductor": "Mo (bcc)", "grain_boundary": "asymmetric 61.9° boundary (1 -5 5)/(-7 -1 1) (Σ17)", "guest": "O", "series": ["One O atom in each repeat of the asymmetric 61.9° boundary (1 -5 5)/(-7 -1 1) (Σ17) of Mo (bcc)"], "method_of_the_energies": "Plane-wave PAW DFT in our DFT code, at 0 K, without vibrations or spin–orbit coupling. The periodic cell has 276 atoms, and two boundaries about 15 Å apart, which an inversion makes alike. r²SCAN relaxed its atoms (to 0.015 eV/Å, on a coarser mesh, and without the program's test for saddles) and its third vector. The energies are single points on a mesh of 14 k-points in the whole zone, in a single layer along the normal, with a Gaussian smearing of 0.15 eV extrapolated to none, and with the search for lower electronic states on. Those in PBEsol and RPBE are on r²SCAN's structures, scaled evenly to each method's own bulk volume. The plane waves fade out smoothly around 540 eV in r²SCAN, 510 eV in PBEsol and 510 eV in RPBE. The segregation energy is the cost of moving the guest to the boundary from the perfect crystal, so a negative one favours the boundary. In the perfect crystal the guest has the lowest of 3 forms that r²SCAN relaxed, in holes that a learned potential proposed or in an atom's place. That cell is fixed, and has 144 sites and 64 k-points. Any of the host's atoms that are gained or lost count at the bulk's energy. The clean boundary has the same cutoffs and k-points.", "method_of_the_resistance": "Landauer transmission at zero bias between two semi-infinite perfect crystals, from plane-wave PAW DFT in our DFT code, in r²SCAN, PBEsol and LAK (the meta-GGA of Lebeda, Aschebrock and Kümmel), all on one structure. The junction's potential comes from a slab of 411 atoms, with about 15 Å or more of each crystal, k-points that span 38 Å or more, a Gaussian smearing of 0.1 eV and no search for lower electronic states. Each crystal's potential comes from a bulk run of its own. The plane waves fade out smoothly around 540 eV in r²SCAN, 510 eV in PBEsol and 570 eV in LAK. The conductance per area, G, is averaged over the electrons' energies at 300 K, with the atoms at rest, and is summed over 38 inequivalent k-points in r²SCAN, on a fixed mesh of 12×6. With G₁ and G₂ the perfect crystals' ballistic conductances, the specific resistance is 1/G − (1/G₁ + 1/G₂)/2, a formula that takes the arriving electrons' directions to be randomised. 1 fΩ m² is 10⁻¹⁵ Ω m². The junction is one boundary of the periodic cell, cut midway to the next on each side, and not relaxed again. The program's second, refined self-consistent run was left out.", "structure_found_by": "The clean boundary is the lowest that r²SCAN relaxed after a search on learned potentials. The learned potential PET-MAD relaxed one O atom in each of 236 of the boundary's holes, which gave 60 unlike sites that lie within 4 Å of its plane and beside a disturbed atom. This series takes that potential's three lowest, and others spread evenly over its ranks. This one was number 32 from the lowest, and r²SCAN relaxed it, with no annealing. The guests repeat with the cell.", "tests": "For three lone O and C atoms at such boundaries in Ru and Cu, finer meshes at the boundary changed the segregation energy by at most 0.025 eV (2.5%). A finer sum over k-points, with 15 Å of each crystal in place of 11, changed the added resistance by at most 3% of itself. Thicker grains weren't tested with a guest. Without one, grains about 1.7 times as thick changed the resistance by 7% in MoSi2, by 4% in Cu and by under 2% in seven other conductors. On 15 ordered grain boundaries in 11 conductors, 25 Å of each crystal in the slab changed the resistance by at most 0.5%. As a second code, SIESTA with TBtrans repeated 21 of our smaller general boundaries and faults in PBEsol, on the same structures and by the same formula. Of those, 9 had guests, and all were drawn at random. Our DFT code's whole resistance differed from SIESTA's by a median 0.9%, and by at most 19%.", "lab_check": "We found no usable measurement of what a known amount of an impurity adds to a boundary's resistance. On elemental metals' clean boundaries this method missed its lab check, as in earlier studies, since real polycrystals resisted up to several times as much. These energies haven't been compared with measurements.", "geometry": {"chosen": "At random, from the boundaries with unlike planes on the two sides that fit a small periodic cell, are turned by over 15° and lie over 10° from a symmetric one, leaving out those near Σ3 to Σ11. It stands for a general boundary, but isn't a draw from a real film's.", "lower grain": {"plane": "(1 -5 5)", "along_x": "[0 -1 -1]"}, "upper grain": {"plane": "(-7 -1 1)", "along_x": "[0 -1 -1]"}, "disorientation_deg": 61.9, "that_smallest_equivalent_rotation's_axis_from_the_boundary's_normal_deg": 37, "sigma": 17, "largest_strain_of_either_grain_in_the_plane_percent": 0.0, "r²SCAN_lattice_constants_A": [3.151, 3.151, 3.151]}, "guests_per_nm2": 0.71, "segregation_energy_eV": {"r²SCAN": -1.19, "PBEsol": -1.15, "RPBE": -1.08}, "resistance": {"r²SCAN": {"specific_resistance_fOhm_m2": 1.02, "conductance_per_fOhm_m2": 0.5413, "perfect_crystal's_ballistic_conductance_per_fOhm_m2": {"lower grain": 1.17, "upper grain": 1.24}, "percent_of_channels_reflected": {"lower grain": 53.7, "upper grain": 56.2}, "percent_that_must_reflect_for_want_of_a_channel_at_the_same_wavevector_of_this_cell": {"lower grain": 4.0, "upper grain": 9.0}, "change_in_the_resistance_on_every_other_k_point_percent": 0.7}, "PBEsol": {"specific_resistance_fOhm_m2": 0.958, "conductance_per_fOhm_m2": 0.5675, "perfect_crystal's_ballistic_conductance_per_fOhm_m2": {"lower grain": 1.21, "upper grain": 1.28}, "percent_of_channels_reflected": {"lower grain": 53.2, "upper grain": 55.5}, "percent_that_must_reflect_for_want_of_a_channel_at_the_same_wavevector_of_this_cell": {"lower grain": 4.0, "upper grain": 9.0}, "change_in_the_resistance_on_every_other_k_point_percent": 0.4}, "LAK": {"specific_resistance_fOhm_m2": 1.1, "conductance_per_fOhm_m2": 0.5109, "perfect_crystal's_ballistic_conductance_per_fOhm_m2": {"lower grain": 1.13, "upper grain": 1.2}, "percent_of_channels_reflected": {"lower grain": 54.8, "upper grain": 57.4}, "percent_that_must_reflect_for_want_of_a_channel_at_the_same_wavevector_of_this_cell": {"lower grain": 4.0, "upper grain": 10.0}, "change_in_the_resistance_on_every_other_k_point_percent": 0.7}}, "its_range_across_methods_as_percent_of_their_mean": 13.7, "resistivity_that_one_such_boundary_across_a_line_every_10_nm_would_add_uOhm_cm": {"r²SCAN": 10.2, "PBEsol": 9.58, "LAK": 11.0}, "the_clean_boundary": {"r²SCAN_energy_J_m2": 1.98, "specific_resistance_fOhm_m2": {"r²SCAN": 0.952, "PBEsol": 0.899, "LAK": 1.02}}, "added_resistance": {"fOhm_m2": {"r²SCAN": 0.064, "PBEsol": 0.059, "LAK": 0.074}, "as_percent_of_the_clean": {"r²SCAN": 6.7, "PBEsol": 6.6, "LAK": 7.2}, "agreement": "Every method has the resistance rise.", "fOhm_m2_on_every_other_k_point": {"r²SCAN": 0.069, "PBEsol": 0.066, "LAK": 0.067}}, "the_boundary": {"about": "In r²SCAN, against the perfect crystal with as many atoms. An atom is disturbed if its dozen or so nearest neighbours lie, as a root mean square, over 0.27 Å from their places on either side. Those counts, the distances and the holes are of the host's atoms alone. A guest's neighbours reach to 1.25 times its shortest bond to another element, allowing for the atoms' sizes.", "guests": [{"height_over_the_boundary's_plane_A": -1.8, "neighbours_A": [["Mo", 2.01], ["Mo", 2.02], ["Mo", 2.11], ["Mo", 2.15], ["Mo", 2.24], ["Mo", 2.24]], "Voronoi_volume_A3": 9.7, "Bader_charge_e": -1.29}], "the_guest_in_the_bulk": {"sort": "an added atom", "neighbours_A": [["Mo", 1.94], ["Mo", 1.94], ["Mo", 2.12], ["Mo", 2.2], ["Mo", 2.28], ["Mo", 2.42]], "Voronoi_volume_A3": 9.8, "Bader_charge_e": -1.28}, "farthest_that_a_host_atom_moved_A": 0.38, "with_the_guests": {"repeat's_area_A2": 141.8, "excess_volume_A3_per_A2": 0.27, "disturbed_atoms_per_nm2": 29.6, "thickness_of_their_layer_A": 5.2, "change_in_pairs_within_3.8_A_per_nm2": {"Mo–Mo": -10.6}, "shortest_distances_A": {"Mo–Mo": {"here": 2.4, "in_the_bulk": 2.73}}, "roomiest_hole's_distance_to_its_atoms_A": {"here": 2.18, "in_the_bulk": 1.76}}, "clean": {"repeat's_area_A2": 141.8, "excess_volume_A3_per_A2": 0.24, "disturbed_atoms_per_nm2": 29.6, "thickness_of_their_layer_A": 5.2, "change_in_pairs_within_3.8_A_per_nm2": {"Mo–Mo": -5.6}, "shortest_distances_A": {"Mo–Mo": {"here": 2.39, "in_the_bulk": 2.73}}, "roomiest_hole's_distance_to_its_atoms_A": {"here": 2.19, "in_the_bulk": 1.76}}}, "structure": {"repeat_in_the_plane_A": [[8.9117, 0.0, 0.0], [2.2279, 15.9106, 0.0]], "lower_crystal": {"fills_the_heights_below_A": -0.11, "vectors_A": [[-4.4558, 0.0, 0.0], [-2.2279, -15.9106, 0.0], [2.2279, 1.5599, 0.2206]], "atoms_A": [["Mo", 7.798, 7.955, 0.0]]}, "atoms_between_A": [["Mo", 7.798, 7.951, -0.003], ["Mo", 3.342, 7.96, 0.003], ["Mo", 5.572, 9.513, 0.242], ["Mo", 10.022, 9.513, 0.243], ["Mo", 7.798, 11.069, 0.473], ["Mo", 3.342, 11.072, 0.475], ["Mo", 5.573, 12.628, 0.707], ["Mo", 10.022, 12.628, 0.707], ["Mo", 7.796, 14.193, 0.903], ["Mo", 3.342, 14.187, 0.905], ["Mo", 5.568, 15.752, 1.097], ["Mo", 10.026, 15.749, 1.099], ["Mo", 1.113, 1.411, 1.291], ["Mo", 5.571, 1.414, 1.294], ["Mo", 7.798, 2.978, 1.498], ["Mo", 3.342, 2.98, 1.503], ["Mo", 1.114, 4.539, 1.735], ["Mo", 5.569, 4.54, 1.736], ["Mo", 7.798, 6.083, 1.966], ["Mo", 3.341, 6.088, 1.982], ["Mo", 5.566, 7.643, 2.215], ["Mo", 1.117, 7.642, 2.214], ["Mo", 7.797, 9.211, 2.438], ["Mo", 3.341, 9.205, 2.454], ["Mo", 5.569, 10.758, 2.69], ["Mo", 10.026, 10.759, 2.691], ["Mo", 3.341, 12.317, 2.929], ["Mo", 7.796, 12.312, 2.932], ["Mo", 10.027, 13.879, 3.116], ["Mo", 5.567, 13.879, 3.119], ["Mo", 7.796, 15.441, 3.29], ["Mo", 3.342, 15.441, 3.298], ["Mo", 7.799, 1.106, 3.467], ["Mo", 3.341, 1.112, 3.469], ["Mo", 5.569, 2.682, 3.683], ["Mo", 1.114, 2.681, 3.684], ["Mo", 7.799, 4.232, 3.95], ["Mo", 3.34, 4.244, 3.952], ["Mo", 5.564, 5.771, 4.234], ["Mo", 1.12, 5.77, 4.235], ["Mo", 7.799, 7.278, 4.362], ["Mo", 3.341, 7.304, 4.423], ["Mo", 5.572, 8.865, 4.643], ["Mo", 10.021, 8.865, 4.643], ["Mo", 7.795, 10.457, 4.85], ["Mo", 3.341, 10.479, 4.874], ["Mo", 5.558, 12.048, 5.166], ["Mo", 10.036, 12.048, 5.167], ["Mo", 7.797, 13.612, 5.369], ["Mo", 3.341, 13.595, 5.374], ["Mo", 10.022, 15.161, 5.494], ["Mo", 5.571, 15.164, 5.496], ["Mo", 5.568, 0.827, 5.612], ["Mo", 1.116, 0.819, 5.614], ["Mo", 7.798, 2.392, 5.833], ["Mo", 3.34, 2.412, 5.837], ["Mo", 5.56, 3.959, 6.159], ["Mo", 1.121, 3.95, 6.165], ["Mo", 3.339, 5.47, 6.565], ["Mo", 7.798, 5.379, 6.566], ["Mo", 7.796, 8.166, 6.634], ["Mo", 3.339, 8.479, 6.651], ["Mo", 1.136, 6.927, 6.861], ["Mo", 5.544, 6.928, 6.862], ["O", 7.796, 10.154, 6.982], ["Mo", 10.031, 10.1, 7.061], ["Mo", 5.558, 10.099, 7.062], ["Mo", 3.341, 11.714, 7.404], ["Mo", 7.796, 12.078, 7.548], ["Mo", 5.555, 13.444, 7.654], ["Mo", 10.037, 13.445, 7.656], ["Mo", 3.342, 15.008, 7.734], ["Mo", 7.806, 0.647, 7.751], ["Mo", 3.336, 0.65, 7.753], ["Mo", 7.798, 15.092, 7.771], ["Mo", 5.565, 2.09, 7.913], ["Mo", 1.115, 2.06, 7.921], ["Mo", 3.337, 3.523, 8.41], ["Mo", 7.798, 3.513, 8.413], ["Mo", 1.115, 5.007, 8.863], ["Mo", 5.566, 5.015, 8.864], ["Mo", 3.341, 9.319, 8.901], ["Mo", 7.798, 9.294, 8.912], ["Mo", 10.031, 11.341, 9.338], ["Mo", 5.561, 11.342, 9.339], ["Mo", 7.797, 6.611, 9.443], ["Mo", 3.338, 6.627, 9.453], ["Mo", 3.34, 13.392, 9.701], ["Mo", 7.795, 13.438, 9.748], ["Mo", 10.022, 15.536, 10.009], ["Mo", 5.566, 15.534, 10.01], ["Mo", 5.589, 8.796, 10.215], ["Mo", 10.003, 8.795, 10.216], ["Mo", 5.562, 2.114, 10.395], ["Mo", 1.11, 2.119, 10.407], ["Mo", 3.339, 11.02, 10.784], ["Mo", 7.795, 11.025, 10.787], ["Mo", 3.339, 4.296, 10.848], ["Mo", 7.794, 4.285, 10.854], ["Mo", 10.031, 13.197, 11.182], ["Mo", 5.559, 13.197, 11.183], ["Mo", 1.109, 6.398, 11.244], ["Mo", 5.567, 6.398, 11.244], ["Mo", 3.34, 15.416, 11.477], ["Mo", 7.795, 15.43, 11.491], ["Mo", 3.339, 8.514, 11.79], ["Mo", 7.794, 8.514, 11.798], ["Mo", 3.337, 1.714, 11.838], ["Mo", 7.795, 1.713, 11.839], ["Mo", 10.02, 10.69, 12.304], ["Mo", 5.57, 10.691, 12.305], ["Mo", 5.564, 3.917, 12.307], ["Mo", 1.111, 3.918, 12.308], ["Mo", 3.338, 12.899, 12.741], ["Mo", 7.794, 12.899, 12.746], ["Mo", 7.792, 6.079, 12.771], ["Mo", 3.337, 6.083, 12.772], ["Mo", 10.023, 15.115, 13.08], ["Mo", 5.563, 15.115, 13.082], ["Mo", 10.02, 8.223, 13.301], ["Mo", 5.565, 8.223, 13.3], ["Mo", 1.109, 1.383, 13.431], ["Mo", 5.564, 1.383, 13.433], ["Mo", 3.337, 10.393, 13.811], ["Mo", 7.793, 10.394, 13.816], ["Mo", 7.791, 3.567, 13.875], ["Mo", 3.337, 3.568, 13.875], ["Mo", 10.021, 12.595, 14.238], ["Mo", 5.565, 12.595, 14.239], ["Mo", 5.564, 5.75, 14.36], ["Mo", 1.109, 5.751, 14.361], ["Mo", 3.336, 14.807, 14.584], ["Mo", 7.792, 14.806, 14.587], ["Mo", 3.337, 7.918, 14.879], ["Mo", 7.792, 7.918, 14.881], ["Mo", 7.792, 1.089, 14.946], ["Mo", 3.336, 1.088, 14.947], ["Mo", 10.021, 10.09, 15.366], ["Mo", 5.564, 10.091, 15.367]], "upper_crystal": {"fills_the_heights_above_A": 15.38, "vectors_A": [[-4.4558, 0.0, 0.0], [2.228, -15.9106, 0.0], [0.0, -6.8634, 0.2206]], "atoms_A": [["Mo", 10.02, 3.251, 15.49]]}}, "run_times": ["relaxations of the guest in the boundary's holes, on the learned potential PET-MAD (276 atoms): 1,483 s on 32 vCPUs (AMD EPYC).", "r²SCAN relaxation of the boundary with its guest, in our DFT code (276 atoms): 31 s on one H200.", "r²SCAN single points of the grains' perfect crystals, in our DFT code (1 atoms): 9 s on one H200.", "r²SCAN relaxation of the clean boundary, in our DFT code (274 atoms): 12 s on one H200.", "relaxations of the guest in the perfect crystal's holes, on the learned potential PET-MAD (145 atoms): 72 s on 32 vCPUs (AMD EPYC).", "r²SCAN relaxation of the guest in the perfect crystal, in our DFT code, 3 runs (144 to 145 atoms): 22 to 33 s each on one H200.", "r²SCAN single point of the perfect supercell, in our DFT code, 2 runs (144 atoms): 8 to 79 s each on one H200.", "r²SCAN single point of the guest in the perfect crystal, in our DFT code (145 atoms): 90 s on one H200.", "PBEsol relaxation of the bulk, in our DFT code (1 atoms): 7 s on 16 vCPUs (AMD EPYC).", "PBEsol single point of the guest in the perfect crystal, in our DFT code (145 atoms): 57 s on one H200.", "PBEsol single point of the perfect supercell, in our DFT code (144 atoms): 38 s on one H200.", "RPBE relaxation of the bulk, in our DFT code (1 atoms): 9 s on 16 vCPUs (AMD EPYC).", "RPBE single point of the guest in the perfect crystal, in our DFT code (145 atoms): 58 s on one H200.", "RPBE single point of the perfect supercell, in our DFT code (144 atoms): 38 s on one H200.", "r²SCAN single point of the bicrystal with its guests, in our DFT code (276 atoms): 156 s on one H200.", "r²SCAN single points of the grains' perfect crystals, in our DFT code (1 atoms): 15 s on one H100.", "PBEsol single point of the bicrystal with its guests, in our DFT code (276 atoms): 85 s on one H200.", "PBEsol single points of the grains' perfect crystals, in our DFT code (1 atoms): 26 s on one H200.", "RPBE single point of the bicrystal with its guests, in our DFT code (276 atoms): 90 s on one H200.", "RPBE single points of the grains' perfect crystals, in our DFT code (1 atoms): 10 s on one H200.", "r²SCAN single point of the bicrystal, in our DFT code (274 atoms): 152 s on one H200.", "PBEsol single point of the bicrystal, in our DFT code (274 atoms): 77 s on one H200.", "RPBE single point of the bicrystal, in our DFT code (274 atoms): 82 s on one H200.", "r²SCAN transmission in our DFT code, 2 runs (410 to 411 atoms): 481 to 498 s each on one H200.", "PBEsol transmission in our DFT code, 2 runs (410 to 411 atoms): 430 to 437 s each on one H200.", "LAK transmission in our DFT code, 2 runs (410 to 411 atoms): 513 to 538 s each on one H200.", "r²SCAN relaxation of the boundary with its guests taken out again, in our DFT code (274 atoms): 22 s on one H200."]}